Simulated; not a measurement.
{"title": "The resistivity that dilute Sb adds to CuAl2", "method": "Plane-wave PAW DFT in our DFT code, at 570 eV with a Fermi–Dirac smearing of 0.1 eV. In a small cell of 96 sites, r²SCAN relaxed each defect from one or more shaken starts with no symmetry, and the lowest end was searched for lower electronic and magnetic states in each functional but LAK, which is run without spin, and only where r²SCAN finds no moment. A moment that gains under 0.01 eV is dropped. That form, and up to two within 0.2 eV of it, were then relaxed with their symmetry held in a large cell of 192 sites at the crystal's own lattice, which chose between them. The resistivity is that of a lone defect in the infinite metal, to all orders in the large cell's self-consistent potential (on 3×3×3 k-points), and is averaged over its equivalent sites and orientations. One at.% is one defect for each 100 of the crystal's atoms. PBEsol, RPBE and LAK take the same structure, scaled to their own volume of the crystal. It's the cold, dilute limit, with no phonons, clusters or Kondo effect, and with no spin–orbit coupling unless that is named.", "our tests": "In our r²SCAN tests on about ten symmetric defects in six good metals, a denser mesh or a smearing of 0.04 eV changed the resistivity by at most 2%, and a cell of half the size by at most 4% (or 5% for one very weak scatterer). On 28 impurities' places, about twice as many fresh starts of the same kinds found nothing lower by more than about 0.01 eV, but other kinds of start often did. The functionals' spread is no bound on the error. Where H, B, C, N, O, F, P, S, Cl or Ar stands for a host atom, it was also searched from farther off that site. That found a lower form or pair at about one site in five, as their records say. Other guests had that search only in a few roomy hosts. About 600 of the searched sites also had a wider search in VASP, which led to a still lower form or pair at about 4% of them, so some of the rest probably have one too.", "lab check": "This method passed its lab check on elemental metals. The main method differed from the measured residual resistivities of 67 solutes and vacancies, in 12 elemental metals, by 30% on average, where our limit for passing is 35%. The 6 vacancies were off by a factor of 1.6 on average (5 too high), and the 12 solutes in cobalt by a factor of 1.6 on average (11 too low). The worst was a magnetic solute, too low by a factor of 4.9 in r²SCAN, but within a quarter in three other functionals. The main method differed from 6 less certain values, among them Ru's only two, by a factor of 2.3 on average. We found no measurement for Rh, Ir or a compound.", "host": {"formula": "CuAl2", "structure": "θ phase", "space group": "I4/mcm (140)", "a, b and c in r²SCAN, Å": [6.001, 6.001, 4.8]}, "defects": [{"defect": "Sb on the Cu site", "the added resistivity in the dilute limit, in µΩ·cm per at.%, as a mean over directions": {"r²SCAN": 4.47, "PBEsol": 3.88, "RPBE": 3.72, "LAK": 4.55}, "the methods' range, as % of their mean": 20, "that resistivity along each axis, in r²SCAN": {"a": 4.76, "c": 3.9}, "that resistivity from the small cell, in r²SCAN": {"relaxed": 4.5, "with the host's atoms left on their sites": 5.86}, "the relaxed defect, in r²SCAN": {"nearest atoms' distances from it, Å (and those of their sites in the perfect crystal)": ["2 Cu at 2.49 (2.40)", "8 Al at 2.81 (2.56)"], "largest move of a host atom, Å": 0.26, "swelling of the crystal at a fixed number of sites, Å³, from the stress": 22.9}, "search": {"starts": 1}, "doubts": ["Some of these results are doubtful; see the notes after them."], "notes_on_the_results": {"doubts": ["In r²SCAN it lies 0.8 eV above two separate defects, Sb on the Al site and Al on the Cu site, so it's probably only metastable against parting into those."]}}, {"defect": "Sb on the Al site", "the added resistivity in the dilute limit, in µΩ·cm per at.%, as a mean over directions": {"r²SCAN": 2.72, "PBEsol": 2.39, "RPBE": 2.29, "LAK": 2.65}, "the methods' range, as % of their mean": 17, "that resistivity along each axis, in r²SCAN": {"a": 2.8, "c": 2.55}, "that resistivity from the small cell, in r²SCAN": {"relaxed": 2.7, "with the host's atoms left on their sites": 2.89}, "the relaxed defect, in r²SCAN": {"nearest atoms' distances from it, Å (and those of their sites in the perfect crystal)": ["4 Cu at 2.64 (2.60)", "1 Al at 2.74 (2.57)", "2 Al at 3.00 (2.92)", "4 Al at 3.11 (3.01)", "2 Al at 3.23 (3.14)"], "largest move of a host atom, Å": 0.17, "distance from the site's middle, Å": 0.13, "swelling of the crystal at a fixed number of sites, Å³, from the stress": 10.5}, "search": {"starts": 1}}], "where it sits": {"about": "Each place's energy over the lowest one's, in eV, with any host atom that it replaces returned to the crystal. Vibrations are left out, and this doesn't say how much dissolves. The energies depend on the host's chemical potentials, and are given at the two outer bounds, where one of its own point defects costs nothing. A compound that forms a second phase first can stop an eV or more short of either. A functional is left out if those defects lack it, or if in it they would form by themselves. A place that is lowest at both bounds is lowest at any composition, and otherwise these don't settle it.", "at the bound that is rich in Cu": {"on the Cu site": {"r²SCAN": 2.1, "PBEsol": 2.06, "RPBE": 1.82}, "on the Al site": {"r²SCAN": 0.0, "PBEsol": 0.0, "RPBE": 0.0}}, "at the bound that is rich in Al": {"on the Cu site": {"r²SCAN": 0.77, "PBEsol": 0.73, "RPBE": 0.69}, "on the Al site": {"r²SCAN": 0.0, "PBEsol": 0.0, "RPBE": 0.0}}, "halfway between those": {"on the Cu site": {"r²SCAN": 1.44, "PBEsol": 1.4, "RPBE": 1.26}, "on the Al site": {"r²SCAN": 0.0, "PBEsol": 0.0, "RPBE": 0.0}}}, "series": ["The resistivity of Sb in place of an atom in conductors for wiring", "The resistivity of foreign atoms on the Cu site of CuAl2", "The resistivity of foreign atoms on the Al site of CuAl2"], "structures, in r²SCAN": {"crystal": {"primitive vectors, Å": [[0.0, 0.0, -4.8004], [3.0007, -3.0007, -2.4002], [-3.0007, -3.0007, 2.4002]], "atoms, Å": ["Cu 0 0 -1.2001", "Cu 0 0 -3.6003", "Al 0.9557 -2.045 -2.4002", "Al -0.9557 -3.9564 -2.4002", "Al -0.9557 -2.045 0", "Al 0.9557 -3.9564 -4.8004"], "supercell, in primitive vectors": [[4, -2, 2], [2, -2, -2], [0, 2, -2]]}, "Sb on the Cu site": {"place in the crystal, Å": [0.0, 0.0, -1.2], "nearest atoms, from there": ["Sb 0 0 0", "Cu 0 0 -2.49", "Cu 0 0 2.49", "Al 1.002 -2.255 -1.353", "Al -1.002 -2.255 1.353", "Al 1.002 2.255 1.353", "Al 2.255 -1.002 1.353", "Al 2.255 1.002 -1.353", "Al -1.002 2.255 -1.353", "Al -2.255 1.002 1.353", "Al -2.255 -1.002 -1.353", "Cu -3.01 -3.01 0", "Cu 3.01 3.01 0", "Cu -3.01 3.01 0", "Cu 3.01 -3.01 0", "Al -0.994 -3.983 -1.191", "Al -3.983 0.994 -1.191", "Al 3.983 0.994 1.191", "Al 3.983 -0.994 -1.191", "Al 0.994 -3.983 1.191", "Al 0.994 3.983 -1.191", "Al -0.994 3.983 1.191", "Al -3.983 -0.994 1.191"]}, "Sb on the Al site": {"place in the crystal, Å": [0.956, -2.045, -2.4], "nearest atoms, from there": ["Sb -0.092 -0.092 0", "Cu -0.981 2.082 1.215", "Cu -0.981 2.082 -1.215", "Cu 2.082 -0.981 -1.215", "Cu 2.082 -0.981 1.215", "Al -2.03 -2.03 0", "Al 1.127 1.127 2.458", "Al 1.127 1.127 -2.458", "Al -1.955 0.001 2.486", "Al 0.001 -1.955 -2.486", "Al -1.955 0.001 -2.486", "Al 0.001 -1.955 2.486", "Al 3.04 1.11 0", "Al 1.11 3.04 0", "Al 1.137 -3.083 0", "Al -3.083 1.137 0", "Cu -0.945 -3.951 1.208", "Cu -0.945 -3.951 -1.208", "Cu -3.951 -0.945 1.208", "Cu -3.951 -0.945 -1.208", "Cu -0.956 2.043 -3.61", "Cu 2.043 -0.956 -3.61", "Cu -0.956 2.043 3.61", "Cu 2.043 -0.956 3.61", "Al 4.104 -1.918 0", "Al -1.918 4.104 0"]}}, "run_times": ["r²SCAN relaxation of the perfect crystal in our DFT code (6 atoms): 16 s on 8 vCPUs (AMD EPYC).", "r²SCAN relaxations from several starts, without symmetry, in our DFT code, 2 runs (96 atoms): 975 to 1,162 s each on 16 vCPUs (AMD EPYC, Intel Xeon).", "r²SCAN search for lower electronic states in our DFT code, 2 runs (96 atoms): 761 to 1,109 s each on 16 vCPUs (Intel Xeon, Intel Xeon Platinum 8488C).", "PBEsol stresses of the perfect crystal, for its volume, in our DFT code (6 atoms): 25 s on 8 vCPUs (AMD EPYC).", "PBEsol search for lower electronic states in our DFT code, 2 runs (96 atoms): 166 to 396 s each on 16 vCPUs (AMD EPYC, Intel Xeon).", "RPBE stresses of the perfect crystal, for its volume, in our DFT code (6 atoms): 25 s on 8 vCPUs (AMD EPYC).", "RPBE search for lower electronic states in our DFT code, 2 runs (96 atoms): 260 to 288 s each on 16 vCPUs (Intel Xeon, Intel Xeon 6975P-C).", "r²SCAN relaxation in our DFT code, 2 runs (192 atoms): 252 to 270 s each on 16 vCPUs (Intel Xeon, Intel Xeon 6975P-C).", "r²SCAN residual resistivity in our DFT code, 6 runs (96 to 192 atoms): 76 to 381 s each on 16 vCPUs (AMD EPYC, AMD EPYC 9755, Intel Xeon, Intel Xeon 6975P-C).", "PBEsol residual resistivity in our DFT code, 2 runs (192 atoms): 377 to 463 s each on 16 vCPUs (Intel Xeon).", "RPBE residual resistivity in our DFT code, 2 runs (192 atoms): 340 to 593 s each on 16 vCPUs (AMD EPYC, Intel Xeon).", "LAK stresses of the perfect crystal, for its volume, in our DFT code (6 atoms): 29 s on 8 vCPUs (AMD EPYC).", "LAK residual resistivity in our DFT code, 2 runs (192 atoms): 281 to 579 s each on 16 vCPUs (AMD EPYC 9755, Intel Xeon).", "r²SCAN single point on the perfect supercell in our DFT code, 2 runs (96 to 192 atoms): 13 to 20 s each on 16 vCPUs (AMD EPYC).", "PBEsol single point on the perfect supercell in our DFT code (192 atoms): 22 s on 16 vCPUs (AMD EPYC).", "RPBE single point on the perfect supercell in our DFT code (192 atoms): 16 s on 16 vCPUs (AMD EPYC).", "r²SCAN stresses of the perfect crystal, for its volume, in our DFT code (6 atoms): 40 s on 8 vCPUs (AMD EPYC)."]}